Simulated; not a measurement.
{"formula": "Sr2ZnSbP", "space_group": "Cmc2_1", "property": "spontaneous polarisation and its reversal", "method": {"name": "r²SCAN+rVV10, by the Berry phase along a path from a relaxed non-polar structure, at 0 K", "program": "The DFT code, with our own scripts for that structure, the path, the branch and the barrier", "known_error": "In our tests on 22 ferroelectric phases, the polarisation at 0 K was typically 28% from the one measured at finite temperature and usually too high, by half or more in all five with barriers under 5 meV per atom. At worst it was 6.6 times the measured one in SrBi₂Ta₂O₉ and 3.5 times in Sn₂P₂S₆, or 1.9 and 2.3 times other published values, which we took up only after seeing those misses. No measurement tests the barrier or the field."}, "notes": ["The polarisation is the change from the reference, a non-polar structure halfway to the reversed crystal, on the one branch that the Berry phase follows over 6 points of a path from there to the crystal, which are interpolated and not relaxed. It is the charge that this route carries, and one that moves other atoms, or turns whole molecules, can give another size or the opposite sign.", "The reference was relaxed with its symmetry held, and is given with its own axes, origin and order of sites.", "The ideal field comes from the path's steepest slope of the energy against the polarisation, with the whole crystal turning over at once. Real crystals switch at far lower fields, by moving the walls between domains, if they don't break down first.", "The search went on to far references, which take a large shear, or a shift of over 1.2 Å for some atom or 0.56 Å as a root mean square.", "The values leave out spin–orbit coupling."], "caution": "Some of these results are doubtful; see the notes after them.", "values": {"spontaneous_polarisation_μC_per_cm2": 33.6, "switching_barrier_upper_bound_meV_per_atom": 82.8, "polar_well_depth_upper_bound_meV_per_atom": 52.6, "ideal_switching_field_upper_bound_MV_per_cm": 42.8, "its_components_along_the_axes_μC_per_cm2": {"c": -33.6}, "quanta_between_branches_μC_per_cm2": {"c": 40.1}, "shifts_along_the_polarisation_Å": {"Sr1": 0.19, "Sr2": 0.25, "Zn": 1.49, "Sb": 0.22, "P": 0.0}, "reference_band_gap_eV": 0.89, "reference_energy_above_the_crystal_meV_per_atom": 52.6, "reference_structure": {"space_group": "Cmcm", "cell": {"a": 4.434, "b": 17.083, "c": 7.65}, "sites": [["Sr", "4a", 0, 0, 0], ["Sr", "4c", 0, 0.1889, 0.25], ["Zn", "4c", 0, 0.4152, 0.25], ["Sb", "4c", 0, 0.8321, 0.25], ["P", "4c", 0, 0.5561, 0.25]]}}, "structure": {"cell": {"a": 4.351, "b": 18.385, "c": 7.192}, "sites": [["Sr", "4a", 0, 0.0115, 0], ["Sr", "4a", 0, 0.1925, 0.2413], ["Zn", "4a", 0, 0.3741, 0.0696], ["Sb", "4a", 0, 0.1657, 0.7455], ["P", "4a", 0, 0.4282, 0.7765]], "relaxed_in": "r²SCAN+rVV10", "starting_structure": "a calculated one, made by putting other elements into a structure from the Materials Project or the Crystallography Open Database and relaxing it with the learned potential PET-OMat"}, "ground_state": {"method": "r²SCAN+rVV10", "program": "dft", "energy_above_hull_meV_per_atom": 0, "magnetic_order": "none"}, "notes_on_the_results": {"notes": ["The shifts of the crystal's sites run from the reference to the crystal, and are measured from the mean of the P atoms. The largest shift in any direction is 1.67 Å, of Zn.", "The path has a hump, 50% of the way from the crystal to the reference. It may be far smaller or absent on a better path, and another route could be easier. Without the hump, the barrier would be the reference's own height.", "The path has a gap at every point that was calculated.", "A far one, in space group P4/mbm, lies 576 meV per atom above the crystal. It gives no polarisation, since it has no gap, or one under 0.15 eV, in r²SCAN+rVV10 (whose gaps are usually too narrow).", "The remaining notes are on the crystal's structure and ground state.", "In r²SCAN+rVV10, a gap as narrow as this crystal's is often half the real one, or less."]}, "run_times": {"this_property": ["r²SCAN+rVV10 relaxation, 5 runs (10 atoms): from 9 s (80 k-points, 2 steps) to 20 s (60 k-points, 9 steps) on 16 vCPUs (AMD EPYC), summing to 83 s.", "r²SCAN+rVV10 single point (10 atoms, 160 k-points): 17 s on 4 vCPUs (AMD EPYC).", "r²SCAN+rVV10 single point with band energies (10 atoms, 80 k-points, bands at 83 k-points): 15 s on 16 vCPUs (AMD EPYC).", "r²SCAN+rVV10 single point with band energies (10 atoms, 80 k-points, bands at 8 k-points): 15 s on 4 vCPUs (AMD EPYC).", "r²SCAN+rVV10 single point with Berry-phase polarisation, 6 runs (10 atoms, 196 k-points): 71 s to 1.7 min each on 4 vCPUs (AMD EPYC), summing to 9.5 min.", "Together these used 66 vCPU-minutes."]}}